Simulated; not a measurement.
{"formula": "Ti6ZnAl3", "space_group": "P2_1/m", "property": "electric field gradients and quadrupole couplings", "method": {"name": "r²SCAN", "program": "dft", "known_error": "In our tests on 74 crystals, none a known magnet or with a U, 83 quadrupole couplings lay typically 10% from the measured ones, but small ones can be far off, and in four salts with nearly degenerate d orbitals Fe's Mössbauer splittings were mostly 1.6 to 3 times too large."}, "notes": ["The gradients are for atoms at rest. Vzz is the tensor's principal value of largest size. A coupling is the size of eQVzz/h, for the isotope's tabulated quadrupole moment Q (Stone, IAEA, INDC(NDS)-0833, 2021). A site's number counts its element's sites in the structure's order.", "The gradients are those of the magnetic state, whose order, uneven filling of the orbitals or slight distortion can give a site a gradient or an asymmetry that the structure's symmetry forbids. Where it makes a site's atoms differ, the largest is given. An NQR line leaves out the hyperfine field of that order, which would split it.", "The remaining notes are on the crystal's structure and ground state.", "r²SCAN can give a metal moments that are too large, or that the real one lacks, and can choose the wrong order."], "caution": "Some of these results are doubtful; see the notes after them.", "structure": {"cell": {"a": 7.668, "b": 4.593, "c": 9.875, "beta": 110.49}, "sites": [["Ti", "2e", 0.0008, 0.25, 0.1676], ["Ti", "2e", 0.0049, 0.25, 0.6548], ["Ti", "2e", 0.2061, 0.25, 0.9628], ["Ti", "2e", 0.4076, 0.25, 0.769], ["Ti", "2e", 0.6071, 0.25, 0.566], ["Ti", "2e", 0.7935, 0.25, 0.3615], ["Zn", "2e", 0.5973, 0.25, 0.0648], ["Al", "2e", 0.2026, 0.25, 0.4675], ["Al", "2e", 0.3941, 0.25, 0.2658], ["Al", "2e", 0.806, 0.25, 0.8636]], "relaxed_in": "r²SCAN", "starting_structure": "a calculated one from the Alexandria database"}, "values": {"sites": {"Ti1": {"Vzz_1e21_V_per_m2": -2.08, "asymmetry": 0.78, "isotope": "49Ti", "quadrupole_coupling_size_MHz": 12.4, "highest_NQR_line_MHz": 2.49}, "Ti2": {"Vzz_1e21_V_per_m2": -1.98, "asymmetry": 0.3, "isotope": "49Ti", "quadrupole_coupling_size_MHz": 11.8, "highest_NQR_line_MHz": 2.51}, "Ti3": {"Vzz_1e21_V_per_m2": -2.91, "asymmetry": 0.19, "isotope": "49Ti", "quadrupole_coupling_size_MHz": 17.4, "highest_NQR_line_MHz": 3.71}, "Ti4": {"Vzz_1e21_V_per_m2": -2.94, "asymmetry": 0.35, "isotope": "49Ti", "quadrupole_coupling_size_MHz": 17.5, "highest_NQR_line_MHz": 3.71}, "Ti5": {"Vzz_1e21_V_per_m2": -2.89, "asymmetry": 0.48, "isotope": "49Ti", "quadrupole_coupling_size_MHz": 17.3, "highest_NQR_line_MHz": 3.61}, "Ti6": {"Vzz_1e21_V_per_m2": 2.43, "asymmetry": 0.62, "isotope": "49Ti", "quadrupole_coupling_size_MHz": 14.5, "highest_NQR_line_MHz": 2.99}, "Zn": {"Vzz_1e21_V_per_m2": 1.74, "asymmetry": 0.69, "isotope": "67Zn", "quadrupole_coupling_size_MHz": 5.12, "highest_NQR_line_MHz": 1.43}, "Al1": {"Vzz_1e21_V_per_m2": -0.94, "asymmetry": 0.78, "Vzz_axis": "along b", "isotope": "27Al", "quadrupole_coupling_size_MHz": 3.32, "highest_NQR_line_MHz": 0.91}, "Al2": {"Vzz_1e21_V_per_m2": -1.54, "asymmetry": 0.71, "Vzz_axis": "at 55° to its shortest bond (to Al)", "isotope": "27Al", "quadrupole_coupling_size_MHz": 5.45, "highest_NQR_line_MHz": 1.51}, "Al3": {"Vzz_1e21_V_per_m2": 0.84, "asymmetry": 0.98, "isotope": "27Al", "quadrupole_coupling_size_MHz": 2.97, "highest_NQR_line_MHz": 0.788}}}, "ground_state": {"method": "r²SCAN", "program": "dft", "energy_above_hull_meV_per_atom": 28, "magnetic_order": "antiferromagnetic"}, "notes_on_the_results": {"notes": ["By Löwdin's projections, Al1's p orbital along the axis of Vzz holds 0.97 electrons, and the two across it 0.89 each on average; Al2's p orbital along the axis of Vzz holds 0.94 electrons, and the two across it 0.85 each on average; Al3's p orbital along the axis of Vzz holds 0.82 electrons, and the two across it 0.94 each on average. These counts move charge from anions to cations, so they compare only between sites with like neighbours, and to about 0.03 electron. In our tests an imbalance of under 0.2 electron followed the gradient poorly.", "At Ti1, Ti2, Ti3, Ti4, Ti5, Ti6 and Zn, a coarser mesh of k-points may change the gradient by up to a quarter, or by 0.04 × 10²¹ V/m² where it is small.", "Where the asymmetry is near 1, Vzz's sign and axis say little."]}, "run_times": {"this_property": ["r²SCAN single point with electric field gradients, 2 runs (40 atoms, spin-polarised): 3.4 min (168 k-points) and 6.8 min (84 k-points) on 16 vCPUs.", "r²SCAN single point (40 atoms, 144 k-points, spin-polarised): 7.7 min on 16 vCPUs (Intel Xeon).", "Together these used 4.8 vCPU-hours."]}}